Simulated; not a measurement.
{"formula": "TiTa3(PO4)6", "space_group": "P1", "property": "band gap", "method": {"name": "HSE06, without phonons or spin–orbit coupling, but for the values that name the coupling", "program": "dft", "known_error": "In our tests on seven magnetic oxides of Ti or V, HSE06's gap was 0.9 to 2.2 eV wider than the measured one."}, "notes": ["The least direct gap is taken within one spin.", "HSE06 can hold up moments and open a false gap in a compound that is really a metal, as many with one d electron or a mixed valence are.", "That is with the moments along c, and is only an estimate, since a magnet's band edges may be other states in the two methods.", "Coordinates of k are in the reciprocal axes of the conventional cell.", "The remaining notes are on the crystal's structure and ground state.", "r²SCAN+U can choose the wrong magnetic order, or give one to a crystal that really has none.", "A U can give moments to a compound with one d electron that really has none, as it does the metal SrVO₃, and VO₂, whose ions really pair.", "With a U, an order of the d orbitals can distort a crystal far more than it really does."], "caution": "The crystal's structure or ground state is in some doubt; see the notes after the results.", "structure": {"cell": {"a": 8.674, "b": 8.681, "c": 8.935, "alpha": 90.17, "beta": 118.78, "gamma": 119.96}, "sites": [["Ti", "1a", 0, 0, 0], ["Ta", "1a", 0.0007, 0.4995, 0.4998], ["Ta", "1a", 0.5689, 0.2837, 0.852], ["Ta", "1a", 0.5692, 0.7844, 0.3498], ["P", "1a", 0.0673, 0.3935, 0.1716], ["P", "1a", 0.0683, 0.1753, 0.6795], ["P", "1a", 0.5015, 0.1079, 0.1752], ["P", "1a", 0.5064, 0.8913, 0.6811], ["P", "1a", 0.7836, 0.6737, 0.1735], ["P", "1a", 0.7883, 0.6131, 0.6794], ["O", "1a", 0.0561, 0.1583, 0.8396], ["O", "1a", 0.0558, 0.217, 0.1468], ["O", "1a", 0.0721, 0.4373, 0.341], ["O", "1a", 0.0899, 0.3568, 0.6435], ["O", "1a", 0.2667, 0.1903, 0.7069], ["O", "1a", 0.2746, 0.5639, 0.2001], ["O", "1a", 0.287, 0.7307, 0.6411], ["O", "1a", 0.3152, 0.0958, 0.1545], ["O", "1a", 0.4932, 0.928, 0.2], ["O", "1a", 0.5054, 0.8605, 0.5104], ["O", "1a", 0.5178, 0.0742, 0.7072], ["O", "1a", 0.5211, 0.1376, 0.0129], ["O", "1a", 0.6301, 0.4939, 0.01], ["O", "1a", 0.633, 0.4415, 0.706], ["O", "1a", 0.6399, 0.7109, 0.1994], ["O", "1a", 0.6502, 0.6402, 0.5069], ["O", "1a", 0.6803, 0.8964, 0.844], ["O", "1a", 0.7116, 0.2695, 0.3456], ["O", "1a", 0.8701, 0.0081, 0.5071], ["O", "1a", 0.8778, 0.3835, 0.0092], ["O", "1a", 0.9014, 0.6303, 0.3424], ["O", "1a", 0.917, 0.5592, 0.6466], ["O", "1a", 0.9397, 0.7852, 0.8403], ["O", "1a", 0.9412, 0.837, 0.1536]], "relaxed_in": "r²SCAN+U (U = 1.4 eV on Ti)", "starting_structure": "a guess, made by putting other elements into another crystal's structure, and relaxing or resizing it with learned potentials"}, "values": {"band_gap_eV": 2.07, "gap_type": "indirect, but nearly direct", "valence_top_at": "zone-boundary point k = (0.5, 0, 0)", "conduction_bottom_at": "zone-boundary point k = (0, 0, 0.5)", "least_direct_gap_eV": 2.08, "least_direct_gap_at": "zone-boundary point k = (0, 0, 0.5)", "band_gap_with_spin_orbit_eV": 1.99, "sizes_of_the_largest_moments_within_atomic_spheres_μB": {"Ti": 0.72}}, "ground_state": {"method": "r²SCAN+U", "program": "dft", "energy_above_hull_meV_per_atom": 0, "band_gap_eV": 1.19, "band_gap_with_spin_orbit_eV": 1.11, "magnetic_order": "ferromagnetic", "kind_of_order_is_decided_in_this_method": false}, "notes_on_the_results": {"notes": ["Both edges belong to the majority spin.", "The gap with spin–orbit coupling is HSE06's, less the 0.08 eV that the coupling takes from the gap in r²SCAN+U on this structure.", "The remaining notes are on the crystal's structure and ground state.", "The crystal's structure is within 0.1 Å of space group R3.", "The crystal's relaxation began in space group R3 with 34 atoms in the primitive cell, and didn't keep that symmetry.", "The magnetic order is undecided, since the lowest states are too close to rank with confidence. The spins lie 8.7 Å or more apart and hardly couple, so they would be paramagnetic at all but the lowest temperatures."]}, "run_times": {"this_property": ["HSE06 single point with band energies (34 atoms, 3×3×3 k-mesh, bands at 9 k-points, spin-polarised): 3.1 min on 32 vCPUs (AMD EPYC)."]}}